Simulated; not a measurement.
{"formula": "Zr2Au2Ga3", "space_group": "Cmcm", "property": "orbital make-up of the electronic states", "method": {"name": "r²SCAN, with Löwdin's projections of the states", "program": "our DFT code", "known_error": "In our tests on 61 crystals, our DFT code and VASP agreed within 0.05 eV on a centre and 1 point on a share nine times in ten, but another choice of orbitals often changes a share by 10 to 60% of itself, and typically moves a centre by 0.1 eV, or by 0.3 for an early metal's d and 0.7 for a metal's p."}, "notes": ["Our DFT code projects the states on free atoms' orbitals, made orthogonal by Löwdin's method, and our own script averages over energy, so counts and shares are approximate.", "A shell's centre is the mean energy of the middle 80% of its filled states, over all its element's atoms, and its marks are the means around their 10% and 90% points. Its count includes its share of the bonds, so a formally empty shell has one too.", "Energies are from the Fermi level, and states are counted down to −12 eV, or −17 for Zr 4d, Ga 4s and Ga 4p. A shell may have gaps between its marks, so its centre is a mean and needn't be a level. Weight in a distant band can pull a mark far out, and the centre too.", "Densities of states are of both spins, and are converged to about 5%, except beside narrow peaks and in dips. Those at the Fermi level are averaged over about 0.1 eV, so beside a steep edge they take in its tail.", "The rest of the states lies in shells that aren't named, such as most elements' outer s, or in no orbital, as between the atoms. Most metals' empty p shells aren't projected on, so their neighbours' counts and shares take in part of that weight.", "These states are calculated without spin–orbit coupling, which would split Au 5d."], "values": {"filled_shells": {"Zr 4d": {"electrons_per_atom": 3.1, "centre_eV": -2.17, "lower_mark_eV": -6.3, "upper_mark_eV": -0.5}, "Au 5d": {"electrons_per_atom": 9.6, "centre_eV": -5.32, "lower_mark_eV": -6.8, "upper_mark_eV": -3.5}, "Ga 4s": {"electrons_per_atom": 1.2, "centre_eV": -6.88, "lower_mark_eV": -9.5, "upper_mark_eV": -2.3}, "Ga 4p": {"electrons_per_atom": 2.3, "centre_eV": -3.38, "lower_mark_eV": -7.6, "upper_mark_eV": -0.9}}, "states_at_the_fermi_level_per_eV_per_atom": 0.37, "mean_states_per_eV_per_atom_in_ranges_from_the_fermi_level": {"−1.5 to 0 eV": 0.47, "−0.3 to 0 eV": 0.36, "0 to 0.3 eV": 0.34, "0 to 1.5 eV": 0.48}, "shares_at_the_fermi_level_percent": {"Zr 4d": 57, "Ga 4p": 25, "Au 5d": 8, "Ga 4s": 4, "the rest": 7}, "states_at_the_fermi_level_per_eV_per_atom_of_its_element": {"Zr 4d": 0.75, "Au 5d": 0.1, "Ga 4s": 0.031, "Ga 4p": 0.22}}, "structure": {"cell": {"a": 4.408, "b": 18.898, "c": 6.121}, "sites": [["Zr", "4c", 0, 0.0266, 0.25], ["Zr", "4c", 0, 0.8578, 0.25], ["Au", "8f", 0, 0.2967, 0.0027], ["Ga", "4c", 0, 0.1777, 0.25], ["Ga", "8f", 0, 0.4347, 0.041]], "relaxed_in": "r²SCAN", "starting_structure": "a calculated one from the Alexandria database"}, "ground_state": {"method": "r²SCAN", "program": "our DFT code", "energy_above_hull_meV_per_atom": 101, "magnetic_order": "none"}, "notes_on_the_results": {"notes": ["Within 1.5 eV of the Fermi level the density of states, per eV and atom and averaged over about 0.1 eV, is highest (0.69) at +1.20 eV. Within 1.5 eV of the Fermi level it is lowest (0.29) at −0.40 eV."]}, "run_times": {"this_property": ["Our DFT code, r²SCAN single point with density of states (14 atoms, 384 k-points, 2,475-point k-mesh for the density of states): 2.3 min on 16 vCPUs (Intel Xeon)."]}}